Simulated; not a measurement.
{"formula": "RbAu(SO4)2", "space_group": "C2/m", "property": "effective masses", "method": {"name": "r²SCAN without spin–orbit coupling or phonons, as the bare bands' conductivity masses, averaged over each edge's carriers at 300 K", "program": "The DFT code and BoltzTraP2 26.3.1"}, "notes": ["A carrier's mass is the harmonic mean over directions.", "The distance to the next band is the least at one k-point, among the states within 0.1 eV of the edge.", "Spin–orbit coupling on its heavy atoms can change the masses markedly.", "Values are capped at 50 mₑ. A heavier mass is only rough, and the interpolation's noise can make it far too light.", "Coordinates of k are in the reciprocal axes of the conventional cell.", "The remaining notes are on the crystal's structure and ground state.", "In our tests on compounds of Rh, Ir, Pd, Pt or Au with oxygen or a halogen, the gap in r²SCAN was typically 30 to 50% narrower than HSE06's, which may itself be too wide."], "caution": "Some of these results are doubtful; see the notes after them.", "structure": {"cell": {"a": 10.602, "b": 5.069, "c": 7.338, "beta": 117.9}, "sites": [["Rb", "2a", 0, 0, 0], ["Au", "2d", 0, 0.5, 0.5], ["S", "4i", 0.1971, 0, 0.6603], ["O", "4i", 0.1643, 0, 0.4471], ["O", "4i", 0.3451, 0, 0.8136], ["O", "8j", 0.1284, 0.2391, 0.7108]], "relaxed_in": "r²SCAN", "starting_structure": "a calculated one from the Alexandria database"}, "values": {"electron_mass_mₑ": 2.2, "electron_masses_by_direction_mₑ": {"along b": 0.74, "at 9° from a": "over 50", "at 9° from the normal to the ab plane": "over 50"}, "electron_density_of_states_mass_mₑ": 10, "effective_density_of_conduction_states_at_300_K_per_cm3": 8.3e+20, "conduction_bottom_at": "near k = (0, 0.49, 0.01)", "distance_to_the_next_conduction_band_eV": "over 5", "hole_mass_mₑ": 4.7, "hole_masses_by_direction_mₑ": {"along b": 1.7, "at 12° from the normal to the bc plane": 27, "at 12° from c": "over 50"}, "hole_density_of_states_mass_mₑ": 12, "effective_density_of_valence_states_at_300_K_per_cm3": 1e+21, "valence_top_at": "zone-boundary point k = (0.5, 0.5, 0)", "distance_to_the_next_valence_band_eV": 0.34}, "ground_state": {"method": "r²SCAN", "program": "dft", "energy_above_hull_meV_per_atom": 0, "magnetic_order": "none"}, "notes_on_the_results": {"notes": ["The conduction band comes within 0.02 eV of its bottom at a point near k = (0.04, 0.49, 0.48) too.", "Electrons, whose edge lies at a point near k = (0, 0.49, 0.01): 0.74 mₑ along b, 67 at 9° from a and 400 at 9° from the normal to the ab plane, with a harmonic mean of 2.21. Their band comes within 0.02 eV of that edge at a point near k = (0.04, 0.49, 0.48), where the gap counts as direct. Their density-of-states mass, with all bands and valleys, is 10.3 mₑ. At the edge's own wavevector, the next band lies 5.75 eV higher. Among the states within 0.1 eV of the edge, that vertical distance falls to about 5.16 eV.", "The valence band comes within 0.02 eV of its top at a point near k = (0.04, 0.49, 0.48) too.", "Holes, whose edge lies at the zone-boundary point k = (0.5, 0.5, 0): 1.67 mₑ along b, 27.4 at 12° from the normal to the bc plane and 330 at 12° from c, with a harmonic mean of 4.69. Their band comes within 0.02 eV of that edge at a point near k = (0.04, 0.49, 0.48), where the gap counts as direct. Their density-of-states mass, with all bands and valleys, is 11.9 mₑ. At the edge's own wavevector, the next band lies 0.52 eV lower. Among the states within 0.1 eV of the edge, that vertical distance falls to about 0.34 eV.", "The gap of these bands, 1.71 eV, is well under HSE06's with spin–orbit coupling, 3.05, so their edges may be other states than the real ones, or have other shapes."], "on_the_method": {"known_error": "We have no test on bands as narrow as its holes', whose masses depend strongly on the functional, and whose real carriers often hop as small polarons."}}, "run_times": {"this_property": ["r²SCAN single point with band energies, 2 runs (12 atoms, 60 k-points): 22 s (bands at 86 k-points) and 23 s (bands at 1 k-point) on 4 vCPUs (Intel Xeon).", "r²SCAN single point with band energies, 4 runs (12 atoms, 60 k-points): from 7 s (bands at 293 k-points) to 18 s (bands at 320 k-points) on 16 vCPUs, summing to 53 s.", "BoltzTraP2, band interpolation and Boltzmann transport (12 atoms, 4 bands, 616 irreducible k-points): 8 s on 4 vCPUs (Intel Xeon).", "Together these used 18 vCPU-minutes."]}}